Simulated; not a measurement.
{"formula": "NbSn", "space_group": "Cmcm", "property": "optical response and colour of a metal", "method": {"name": "r²SCAN", "program": "dft", "known_error": "In our tests on 21 metals, its reflectance near 633 nm missed the measured one by 4 percentage points in the median, but by 19 to 28 in copper, TiN and AuAl₂, and in an earlier test by 38 in VN."}, "notes": ["The spectrum is that of independent particles, without local fields or spin–orbit coupling. The free electrons' damping isn't calculated, but taken as 0.1 eV. The transitions between bands are smeared by 0.1 eV, and their lifetimes, which would smooth peaks and dips, are left out.", "A reflectance is a flat surface's at normal incidence, and the colour is that of its mirror reflection in daylight. They and ε are means over polarisations. The film is free-standing and has that mean ε, and the sunlight is AM1.5G. The sphere is far smaller than the wavelength, and a value for a range is a mean over photon energy.", "The lowest plasmon is taken as the first energy at which ε₁ rises through zero with an ε₂ under 2, or under 5 if that zero is sharp. The strongest peak of energy loss can lie far higher. Over 8 eV ε₁ often grazes zero, so the plasmon can be many eV wide, and another zero could have counted. Its energy hasn't been tested against measurement."], "caution": "The crystal's structure or ground state is in some doubt; see the notes after the results.", "values": {"unscreened_plasma_energy_of_free_electrons_eV": 2.8, "least_unscreened_plasma_energy_over_polarisations_eV": 1.63, "polarisation_of_plasmon_and_onset": "along a", "lowest_plasmon_eV": 17.48, "interband_onset_eV": null, "reflectance_percent": {"450 nm": 49, "550 nm": 52, "633 nm": 54, "650 nm": 54}, "permittivity_at_633_nm": {"ε1": 5.5, "ε2": 24}, "interband_ε2": {"0.5 eV": 51, "0.75 eV": 35, "1 eV": 33, "1.25 eV": 27, "1.5 eV": 26, "2 eV": 23, "3 eV": 16, "5 eV": 12}, "colour_CIELAB": {"L*": 77, "a*": 0, "b*": 3, "C*": 3}, "sunlight_absorbed_by_an_opaque_piece_percent": 46, "daylight_through_a_10_nm_film_percent": 21, "width_of_hyperbolic_range_eV": 0.0, "absorption_of_a_small_sphere_in_water_um2_per_um3": {"400 to 700 nm": 12, "700 to 1350 nm": 4.3}, "mean_interband_ε2_from_800_to_2500_nm": 33}, "structure": {"cell": {"a": 3.635, "b": 10.208, "c": 13.321}, "sites": [["Nb", "4c", 0, 0.0847, 0.25], ["Nb", "8f", 0, 0.4356, 0.1167], ["Sn", "4c", 0, 0.8001, 0.25], ["Sn", "8f", 0, 0.1447, 0.0437]], "relaxed_in": "r²SCAN", "starting_structure": "a calculated one from the Alexandria database"}, "ground_state": {"method": "r²SCAN", "program": "dft", "energy_above_hull_meV_per_atom": 70, "magnetic_order": "none"}, "notes_on_the_results": {"notes": ["The free electrons' plasma energy is 2.80 eV (3.6 along a, 1.6 along b and 2.8 along c). The plasmon is given for light polarised along a, where the crystal conducts best. That polarisation's ε₁ first rises through zero at 0.82 eV, but with an ε₂ of 34 that is too damped to count as a plasmon. The lowest zero that is sharp, or has little loss, is the plasmon at 17.48 eV.", "For light polarised along a, the ε₂ of the transitions between bands is already over 1 at 0.3 eV, the lowest energy that is looked at, so no onset is given. A clear window, in which it stays under 1 just above the plasmon, is looked for only where the plasmon lies under 5 eV.", "At 633 nm, depending on the polarisation, it reflects 53% along a, 52% along b and 56% along c, a contrast of 4 points.", "The absorption of a small sphere of it in water has no strong, clear peak between 0.5 and 5 eV, but rises to 43 μm² per μm³ by 5 eV. The sphere's plasmon needs ε₁ near −3.5 and a small ε₂.", "From 0.3 eV, the lowest energy that is looked at, to 0.81 eV, ε₁ is negative for one polarisation and positive for another, and that is the widest of several such stretches. But to count as hyperbolic it has to be larger in size than ε₂ in both, and no such range is 0.05 eV wide. Within that stretch it comes nearest at 0.41 eV, where ε is −35 + 60i along a, 25 + 43i along b and −18 + 93i along c.", "The remaining notes are on the crystal's structure and ground state.", "Another structure of this formula, one from Alexandria in space group P2_13, lies 13 meV per atom below the crystal."]}, "run_times": {"this_property": ["r²SCAN single point with independent-particle optics (12 atoms, 288 k-points, 144-point k-mesh for the optics, 184 bands, k·p interpolation between the k-points): 2.6 min on 4 vCPUs (Intel Xeon)."]}}